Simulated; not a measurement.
{"material": "amorphous SiO₂/largely crystalline HfO₂ with an oxide layer of 75% Lu and 25% Nb", "family": "dipole layers between amorphous silica and largely crystalline hafnia", "design": {"dopant": "Lu", "codopant": "Nb", "share": 25}, "added_cations_1e14_per_cm2": {"Lu": 5.44, "Nb": 1.81}, "method": "Learned potentials made this structure. NEP89 quenched the two films, and PET-MAD relaxed them, and then, with every mass set to 25 u, melted the middle of the stack at 5000 K, held it at 3200 K for 4.5 ps, cooled it to 1400 K in 9 ps and then to 100 K, and relaxed it. r²SCAN at 500 eV (PAW, Γ point, dipole correction) then relaxed it for up to 12 steps, towards 0.12 eV/Å. Atoms tagged 0 stayed where the potentials put them, and those tagged 2 moved as one body. The undoped stacks' and crystalline oxides' values were calculated beforehand in the DFT code, with the same PAW files. A threshold shift is the vacuum step of a blank, which is the same stack with a layer of HfO₂, less this stack's.", "check_against_measurements": "This method missed its check: for six elements, differences between mean shifts were 0.32 V off, where 0.25 was allowed and predicting no change gives 0.44. That supports a large change's direction, and not its size. The other quantities are unchecked. No measured shift was compared for Lu. No measured shift was compared for Nb.", "limits": "There is no silicon channel, gate metal or fixed charge, and the layer was put at the interface by hand. The potentials have no explicit long-range electrostatics. PET-MAD's energies favour large dipoles more than r²SCAN's do, so it probably exaggerates differences between layers. The slab's free faces can set its gap. The melt's height is fixed by an assumed volume for each oxide, which the added thickness mostly repeats.", "note": "This is one small glass. Its step scatters from glass to glass by 0.6 to 1.2 V, depending on the layer, so only the mean of many is a prediction. A state's shares are as the DFT code divides it among the atoms, and another division would give other shares.", "zero_of_the_shifts": "The blank only adds HfO₂ to HfO₂, which should shift nothing, yet its vacuum step lies 0.26 ± 0.05 V from that of the stack with no layer, for an unknown cause. So the zero of these shifts is unsure by about that much, and those from the blank were mostly more negative than the measured ones. This layer's mean shift is negative from the blank and positive from the stack with no layer, so the calculation doesn't show which way it moves a threshold.", "threshold_shift_of_all_cells_V": {"mean": -0.088, "standard_error": 0.078, "cells": 126, "mean_from_the_stack_with_no_layer": 0.186}, "r2SCAN": {"vacuum_step_hafnia_less_silica_eV": -1.356, "slab_gap_eV": 2.827, "highest_filled_state_shares": {"O": 0.9, "Si": 0.0, "Hf": 0.04, "Lu": 0.05, "Nb": 0.0}, "lowest_empty_state_shares": {"O": 0.34, "Si": 0.02, "Hf": 0.01, "Lu": 0.01, "Nb": 0.62}, "threshold_shift_V": 0.39, "largest_force_left_eV_per_angstrom": 0.087, "dopants": {"Lu": {"effective_coordination_number": 5.13, "oxygen_bond_angstrom": 2.189, "share_of_its_oxygens_on_Si": 0.48, "share_of_its_oxygens_on_Hf": 0.63}, "Nb": {"effective_coordination_number": 4.88, "oxygen_bond_angstrom": 1.944, "share_of_its_oxygens_on_Si": 0.55, "share_of_its_oxygens_on_Hf": 0.45}}, "Si_O_Si_bridges": 37, "oxygens_on_one_Si": 22, "O_O_bonds": 0}, "HSE06_on_that_structure": {"vacuum_step_hafnia_less_silica_eV": -1.457, "slab_gap_eV": 3.916}, "structure_from_the_learned_potentials": {"cell_angstrom": [10.5, 10.5, 29.0], "elements": "O Si Si Si O O O Si O O O O O O O Si O O Si Si O O Si O O Si O O Si O Si O Si O Si O O O Si O O O O O Si Si O O O Si O O O O Si O O Si O O O O O Si O Si O Si Si Si O O O O Hf O O O Hf Hf O Hf O Hf Hf O O Hf O O O O Hf O O O O Hf Hf O O O Hf O O Hf O O O O Hf O Hf Hf O O Hf Hf Hf O O O O O O O O O Hf O O Hf Hf Hf Hf O O O O Hf O O O O O Lu O O O O O O O Nb O O O Lu Nb Lu Lu O Lu Lu O O", "tags": "0001010110010101001110110111000101111000000100001001010101111010110001011212121111122222121211121222222211212221121212112122121111212212112221111111111111111111111111", "positions_angstrom": [[7.743, 0.365, 5.5], [9.655, 6.299, 8.119], [7.18, 1.645, 6.375], [8.642, 7.115, 11.027], [1.966, 5.513, 5.702], [2.657, 3.937, 9.629], [10.245, 7.582, 7.334], [1.694, 0.183, 9.798], [2.928, 0.975, 10.535], [6.762, 8.245, 5.306], [7.498, 1.3, 7.953], [0.904, 5.221, 11.356], [8.402, 5.485, 7.468], [2.667, 8.669, 13.673], [0.429, 5.288, 8.041], [7.278, 7.97, 18.914], [3.124, 0.401, 6.727], [3.268, 7.054, 7.465], [8.13, 10.092, 11.399], [5.448, 6.308, 11.175], [6.976, 7.043, 11.236], [9.973, 4.476, 5.749], [3.071, 5.925, 15.503], [1.864, 5.856, 14.469], [5.882, 6.712, 7.293], [10.23, 8.75, 15.871], [7.366, 9.872, 12.809], [7.207, 10.238, 10.084], [1.796, 0.036, 7.597], [5.55, 1.588, 6.176], [4.544, 6.226, 8.051], [0.658, 10.384, 10.962], [3.195, 3.532, 8.143], [9.194, 6.612, 9.631], [1.981, 9.975, 14.351], [8.96, 0.966, 11.716], [8.885, 2.466, 17.762], [1.057, 1.199, 8.491], [6.973, 10.341, 8.502], [4.412, 6.795, 5.166], [4.245, 4.676, 7.669], [9.366, 8.758, 5.315], [4.045, 2.17, 8.252], [6.889, 7.404, 17.431], [7.913, 9.271, 5.895], [8.308, 4.665, 6.071], [7.144, 5.593, 5.268], [2.264, 9.379, 8.642], [9.503, 9.668, 17.027], [2.872, 6.86, 5.887], [5.365, 10.351, 8.144], [0.586, 3.49, 16.259], [7.734, 9.245, 7.544], [4.104, 9.661, 11.871], [6.051, 6.814, 5.681], [2.072, 0.637, 13.054], [7.751, 3.126, 6.045], [4.171, 8.552, 13.053], [8.957, 8.713, 11.2], [0.905, 7.836, 16.504], [5.516, 4.838, 11.778], [1.903, 3.441, 7.131], [9.056, 7.798, 15.218], [0.908, 4.65, 6.608], [4.832, 6.43, 9.666], [3.514, 0.654, 12.008], [0.64, 10.018, 6.626], [0.274, 8.526, 6.134], [4.538, 0.976, 7.294], [1.809, 3.973, 10.996], [1.712, 7.989, 5.497], [6.873, 9.527, 18.701], [2.754, 5.762, 17.112], [2.19, 5.763, 22.012], [10.137, 2.146, 19.626], [10.163, 2.268, 21.806], [7.33, 4.075, 16.357], [2.191, 9.264, 22.015], [4.751, 2.28, 19.609], [7.437, 3.852, 18.534], [5.998, 0.683, 20.273], [8.021, 6.033, 16.17], [6.594, 6.809, 15.015], [3.657, 9.262, 23.412], [6.321, 0.519, 22.311], [7.436, 2.27, 22.013], [4.909, 5.768, 21.828], [6.321, 7.517, 22.311], [0.622, 5.796, 18.218], [4.952, 0.516, 23.785], [3.512, 3.989, 19.71], [7.767, 4.019, 23.829], [9.869, 5.611, 19.743], [2.634, 3.537, 12.314], [9.179, 5.001, 14.88], [7.434, 9.269, 22.016], [1.078, 1.897, 18.284], [3.657, 2.262, 23.413], [8.914, 2.268, 23.393], [10.206, 7.518, 23.76], [7.765, 0.52, 23.828], [10.162, 5.767, 21.806], [3.656, 5.762, 23.41], [4.908, 9.268, 21.829], [0.737, 7.418, 20.084], [10.267, 9.391, 19.676], [2.509, 7.512, 23.829], [1.447, 9.215, 18.507], [2.509, 4.013, 23.828], [4.952, 7.514, 23.786], [1.077, 0.513, 22.294], [3.708, 2.542, 17.519], [4.656, 5.557, 19.67], [1.077, 4.012, 22.291], [4.336, 9.172, 17.741], [2.508, 0.512, 23.834], [5.191, 3.475, 16.481], [8.914, 5.766, 23.393], [9.332, 3.095, 15.659], [6.108, 3.969, 20.192], [10.207, 4.014, 23.761], [0.757, 4.021, 20.058], [10.204, 0.517, 23.761], [4.952, 4.016, 23.787], [6.107, 7.485, 20.011], [4.91, 2.269, 21.83], [8.973, 0.425, 19.276], [3.376, 7.096, 19.314], [4.986, 9.575, 19.643], [2.729, 0.074, 15.601], [2.191, 2.261, 22.015], [5.414, 8.366, 16.206], [1.076, 7.514, 22.291], [8.912, 9.267, 23.393], [7.974, 0.515, 17.38], [7.436, 5.768, 22.014], [6.527, 10.1, 16.151], [8.261, 1.329, 15.461], [7.767, 7.517, 23.828], [6.321, 4.018, 22.312], [10.162, 9.267, 21.806], [8.523, 5.553, 18.133], [0.771, 0.502, 20.313], [6.218, 2.196, 18.043], [3.637, 0.582, 19.523], [1.837, 3.867, 17.961], [0.651, 2.688, 10.926], [4.618, 7.191, 12.308], [5.592, 2.533, 14.815], [8.766, 7.779, 19.506], [0.387, 9.684, 14.641], [8.793, 3.838, 20.003], [9.126, 6.521, 12.455], [1.794, 7.294, 18.244], [4.085, 4.636, 15.174], [3.925, 7.283, 15.513], [10.255, 2.669, 13.613], [2.537, 0.473, 17.671], [0.206, 1.493, 12.198], [6.404, 0.656, 14.324], [7.633, 7.827, 13.54], [5.298, 9.059, 14.144], [4.516, 3.647, 13.17], [0.274, 5.204, 13.371], [5.56, 4.969, 17.959], [4.673, 1.537, 12.644]]}, "structure_after_r2SCAN": {"cell_angstrom": [10.5, 10.5, 29.0], "elements": "O Si Si Si O O O Si O O O O O O O Si O O Si Si O O Si O O Si O O Si O Si O Si O Si O O O Si O O O O O Si Si O O O Si O O O O Si O O Si O O O O O Si O Si O Si Si Si O O O O Hf O O O Hf Hf O Hf O Hf Hf O O Hf O O O O Hf O O O O Hf Hf O O O Hf O O Hf O O O O Hf O Hf Hf O O Hf Hf Hf O O O O O O O O O Hf O O Hf Hf Hf Hf O O O O Hf O O O O O Lu O O O O O O O Nb O O O Lu Nb Lu Lu O Lu Lu O O", "tags": "0001010110010101001110110111000101111000000100001001010101111010110001011212121111122222121211121222222211212221121212112122121111212212112221111111111111111111111111", "positions_angstrom": [[7.743, 0.365, 5.5], [9.655, 6.299, 8.119], [7.18, 1.645, 6.375], [8.6, 7.028, 11.004], [1.966, 5.513, 5.702], [2.64, 3.91, 9.62], [10.245, 7.582, 7.334], [1.649, 0.127, 9.767], [2.868, 0.915, 10.514], [6.762, 8.245, 5.306], [7.498, 1.3, 7.953], [0.841, 5.113, 11.308], [8.402, 5.485, 7.468], [2.519, 8.444, 13.531], [0.429, 5.288, 8.041], [7.152, 7.72, 18.75], [3.124, 0.401, 6.727], [3.268, 7.054, 7.465], [8.105, 10.006, 11.383], [5.414, 6.178, 11.13], [6.931, 6.922, 11.19], [9.973, 4.476, 5.749], [2.986, 5.719, 15.368], [1.777, 5.666, 14.349], [5.882, 6.712, 7.293], [10.123, 8.532, 15.766], [7.272, 9.741, 12.738], [7.193, 10.203, 10.073], [1.796, 0.036, 7.597], [5.55, 1.588, 6.176], [4.544, 6.226, 8.051], [0.582, 10.291, 10.884], [3.195, 3.532, 8.143], [9.191, 6.565, 9.622], [1.86, 9.752, 14.227], [8.939, 0.855, 11.729], [8.776, 2.241, 17.611], [1.057, 1.199, 8.491], [6.973, 10.341, 8.502], [4.412, 6.795, 5.166], [4.245, 4.676, 7.669], [9.366, 8.758, 5.315], [4.045, 2.17, 8.252], [6.754, 7.179, 17.266], [7.913, 9.271, 5.895], [8.308, 4.665, 6.071], [7.144, 5.593, 5.268], [2.264, 9.379, 8.642], [9.41, 9.426, 16.955], [2.872, 6.86, 5.887], [5.365, 10.351, 8.144], [0.458, 3.31, 16.105], [7.734, 9.245, 7.544], [3.968, 9.47, 11.762], [6.051, 6.814, 5.681], [1.995, 0.452, 12.982], [7.751, 3.126, 6.045], [4.043, 8.367, 12.953], [8.911, 8.62, 11.181], [0.811, 7.601, 16.338], [5.472, 4.679, 11.653], [1.903, 3.441, 7.131], [8.933, 7.602, 15.121], [0.908, 4.65, 6.608], [4.798, 6.41, 9.647], [3.435, 0.478, 11.955], [0.64, 10.018, 6.626], [0.274, 8.526, 6.134], [4.538, 0.976, 7.294], [1.716, 3.855, 10.933], [1.712, 7.989, 5.497], [6.759, 9.276, 18.551], [2.674, 5.522, 16.97], [2.05, 5.514, 21.808], [10.01, 1.914, 19.438], [10.023, 2.018, 21.601], [7.219, 3.842, 16.202], [2.05, 9.014, 21.81], [4.63, 2.03, 19.424], [7.329, 3.613, 18.372], [5.875, 0.446, 20.067], [7.86, 5.799, 16.015], [6.46, 6.617, 14.861], [3.516, 9.013, 23.208], [6.18, 0.27, 22.106], [7.296, 2.021, 21.809], [4.768, 5.519, 21.624], [6.18, 7.268, 22.106], [0.512, 5.58, 18.036], [4.811, 0.267, 23.581], [3.393, 3.753, 19.522], [7.626, 3.77, 23.625], [9.74, 5.394, 19.544], [2.52, 3.308, 12.231], [9.038, 4.793, 14.742], [7.293, 9.02, 21.811], [0.954, 1.665, 18.095], [3.516, 2.013, 23.208], [8.773, 2.018, 23.189], [10.065, 7.268, 23.556], [7.625, 0.271, 23.624], [10.021, 5.517, 21.601], [3.515, 5.513, 23.206], [4.768, 9.018, 21.625], [0.619, 7.195, 19.89], [10.121, 9.168, 19.447], [2.368, 7.262, 23.624], [1.342, 8.985, 18.336], [2.368, 3.763, 23.624], [4.811, 7.264, 23.581], [0.936, 0.263, 22.089], [3.595, 2.299, 17.351], [4.529, 5.319, 19.48], [0.936, 3.763, 22.086], [4.199, 8.942, 17.582], [2.368, 0.263, 23.629], [5.074, 3.264, 16.332], [8.773, 5.517, 23.188], [9.22, 2.886, 15.51], [5.98, 3.722, 19.996], [10.066, 3.765, 23.557], [0.638, 3.782, 19.85], [10.064, 0.268, 23.556], [4.811, 3.767, 23.582], [5.987, 7.214, 19.828], [4.769, 2.02, 21.625], [8.816, 0.214, 19.133], [3.276, 6.887, 19.158], [4.858, 9.328, 19.466], [2.65, -0.172, 15.46], [2.051, 2.012, 21.81], [5.296, 8.165, 16.062], [0.935, 7.264, 22.086], [8.772, 9.018, 23.189], [7.832, 0.311, 17.246], [7.295, 5.518, 21.809], [6.399, 9.901, 16.028], [8.165, 1.096, 15.325], [7.626, 7.268, 23.623], [6.18, 3.769, 22.107], [10.021, 9.018, 21.601], [8.383, 5.331, 17.968], [0.632, 0.252, 20.105], [6.116, 1.946, 17.857], [3.515, 0.34, 19.361], [1.721, 3.64, 17.819], [0.538, 2.609, 10.77], [4.553, 7.006, 12.261], [5.55, 2.398, 14.658], [8.641, 7.524, 19.336], [0.27, 9.487, 14.548], [8.673, 3.621, 19.842], [9.054, 6.408, 12.419], [1.69, 7.074, 18.086], [3.996, 4.443, 15.018], [3.808, 7.091, 15.374], [10.201, 2.535, 13.512], [2.429, 0.25, 17.516], [0.209, 1.416, 12.092], [6.282, 0.483, 14.214], [7.515, 7.692, 13.455], [5.159, 8.905, 14.034], [4.445, 3.473, 13.037], [0.154, 5.057, 13.301], [5.457, 4.741, 17.779], [4.614, 1.331, 12.584]]}, "run_times": ["melt and quench of 2 cells with the learned potential PET-MAD, 64 runs (166 atoms): 3,004 to 6,030 s each on 4 vCPUs (AMD EPYC).", "r²SCAN relaxation, 127 runs (166 atoms): 113 to 1,209 s each on 16 vCPUs (AMD EPYC, Intel Xeon).", "HSE06 single point, 4 runs (166 atoms): 428 to 587 s each on 16 vCPUs (AMD EPYC)."]}